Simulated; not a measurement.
{"formula": "Cu2HfSn", "space_group": "P6_3/mmc", "property": "Bader charges", "method": {"name": "r²SCAN, with Bader's analysis of the density", "program": "our DFT code", "known_error": "In our tests on over 100 crystals, our DFT code's and VASP's mean charges of an element differed by 0.01 e in the median, and by about 0.3 e at most, in perchlorates, where our DFT code's match a calculation with all the electrons."}, "notes": ["A Bader charge is not an oxidation state: in a salt it's usually smaller, and in an alloy it also counts how the atoms share the space.", "Our own script averages the atoms' charges, and gives any maximum of the density on a bond between two like atoms of a non-metal or metalloid to those atoms.", "Electrons between the atoms, as in an electride, count as an atom's unless the density has a maximum there.", "The values leave out spin–orbit coupling."], "values": {"mean_charges_e": {"Cu": -0.64, "Hf": 1.6, "Sn": -0.32}, "mean_basin_volumes_Å3": {"Cu": 14.9, "Hf": 14.8, "Sn": 21.7}}, "structure": {"cell": {"a": 4.273, "c": 8.384}, "sites": [["Cu", "4f", "1/3", "2/3", 0.6032], ["Hf", "2c", "1/3", "2/3", 0.25], ["Sn", "2a", 0, 0, 0]], "relaxed_in": "r²SCAN", "starting_structure": "a calculated one from the Alexandria database"}, "ground_state": {"method": "r²SCAN", "program": "our DFT code", "energy_above_hull_meV_per_atom": 0, "magnetic_order": "none"}, "run_times": {"this_property": ["Our DFT code, r²SCAN single point with Bader charges (8 atoms, 864 k-points): 17 s on 4 vCPUs (AMD EPYC)."]}}